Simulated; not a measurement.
{"formula": "AlPSe", "space_group": "C2/m", "property": "electric field gradients and quadrupole couplings", "method": {"name": "r²SCAN+rVV10", "program": "dft", "known_error": "In our tests on 74 crystals, 83 quadrupole couplings of various elements lay typically 10% from the measured ones, and within 25% four times in five, though small ones can be far off."}, "notes": ["The gradients are for atoms at rest. Vzz is the tensor's principal value of largest size. A coupling is the size of eQVzz/h, for the isotope's tabulated quadrupole moment Q (Stone, IAEA, INDC(NDS)-0833, 2021)."], "caution": "The crystal's structure or ground state is in some doubt; see the notes after the results.", "structure": {"cell": {"a": 12.816, "b": 3.6, "c": 6.91, "beta": 116.73}, "sites": [["Al", "4i", 0.1963, 0, 0.1158], ["P", "4i", 0.1844, 0, 0.442], ["Se", "4i", 0.3935, 0, 0.1376]], "relaxed_in": "r²SCAN+rVV10", "starting_structure": "a calculated one from the Alexandria database"}, "values": {"sites": {"Al": {"Vzz_1e21_V_per_m2": -2.8, "asymmetry": 0.2, "Vzz_axis": "along c (towards a neighbouring P)", "isotope": "27Al", "quadrupole_coupling_size_MHz": 9.94, "highest_NQR_line_MHz": 2.96}, "P": {"Vzz_1e21_V_per_m2": -10.7, "asymmetry": 0.68}, "Se": {"Vzz_1e21_V_per_m2": 1.02, "asymmetry": 0.09}}}, "ground_state": {"method": "r²SCAN+rVV10", "program": "dft", "energy_above_hull_meV_per_atom": 131, "magnetic_order": "none"}, "notes_on_the_results": {"notes": ["By Löwdin's projections, Al's p orbital along the axis of Vzz holds 0.62 electrons, and the two across it 0.53 each on average. These counts move charge from anions to cations, so they compare only between sites with like neighbours, and to about 0.03 electron. In our tests an imbalance of under 0.2 electron followed the gradient poorly.", "The remaining notes are on the crystal's structure and ground state.", "At its size, the gap in r²SCAN+rVV10 is typically 20 to 40% too narrow, by our tests, and can be under half the real one."]}, "run_times": {"this_property": ["r²SCAN+rVV10 single point with electric field gradients (6 atoms, 288 k-points): 15 s on 4 vCPUs (AMD EPYC).", "r²SCAN+rVV10 single point (6 atoms, 288 k-points): 16 s on 4 vCPUs (AMD EPYC).", "Together these used 2.1 vCPU-minutes."]}}